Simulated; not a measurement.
{"series": "On oxides, a metal atom takes as many CF₃COO as its valence", "what_changes": "the surface", "about": "These values are gathered from the members' own records, and the series may have further members that aren't given here. A pair of members is compared in the methods that have both. The methods disagree on it if two put it in opposite orders, each by more than any stated margin, and it's otherwise too close to tell if one is within that margin. Signs are counted likewise. A percentage is null where the mean size is within the margin. Agreement between methods doesn't show that they're right.", "quantities": [{"quantity": "the energy to take up the last ligand from its acid, in eV", "methods_and_checks": ["A model of a step in thermal atomic layer etching. Materials and reagents are varied systematically, so this pair needn't be a known or workable etch. Each value is the energy of its equation's right side less the left, so a large positive one is a very unfavourable step. What isn't in square brackets is a gas. Each gas is the one written molecule, though some would condense or form dimers, as those of Al and Ga do strongly. Plane-wave PAW DFT, with no zero-point terms. Learned potentials proposed the structures, r²SCAN+rVV10 converged them, and any other method is a single point on those. RPBE has no dispersion term, so can put a state that dispersion binds, as it does a large adsorbed molecule, far too high. This sort missed our check against whether acetylacetone etches oxide powders continuously, a little or not at all, which tests only an order. Over 9 cases, the energy of an atom's whole removal from one flat face in r²SCAN+rVV10 put 7 of 20 like pairs (35%) in the measured order, where the mark was 75% and chance gives 50%. So these energies alone don't tell which oxides an acid etches. No other acid was tested. Split afterwards, 4 of 6 pairs of one valence were right, but only 3 of the other 14. The likely reason is that these energies lack the entropy of the gas that is used up, and so favour a metal that takes more ligands. With two or more ligands on the atom, one search alone can miss a far lower form. "], "members": [{"member": "amorphous SiO₂ with 1.4 free OH per nm²", "note": "No reliable value was found."}, {"member": "bare CoO(100)", "note": "[Co with 1 CF₃COO, 1 H] + CF₃COOH → [Co with 2 CF₃COO, 2 H]. With 2 CF₃COO, a form with a ligand on a neighbouring atom may lie lower. HSE06-D3(BJ), RPBE and rev-vdW-DF2 are less sure here. Its own record lists a doubt.", "r²SCAN+rVV10": -1.56, "HSE06-D3(BJ)": -1.09, "rev-vdW-DF2": -1.96, "RPBE": -0.97}, {"member": "bare Cu₂O(111)", "note": "[surface] + CF₃COOH → [Cu with 1 CF₃COO, 1 H]. Its own record lists a doubt.", "r²SCAN+rVV10": -1.68, "HSE06-D3(BJ)": -1.84, "rev-vdW-DF2": -1.48, "RPBE": -0.87}, {"member": "bare MgO(100)", "note": "[Mg with 1 CF₃COO, 1 H] + CF₃COOH → [Mg with 2 CF₃COO, 2 H]. By a learned potential, the surface with 2 CF₃COO on its Mg atom and 2 H on its O atoms is metastable by about 0.9 eV.", "r²SCAN+rVV10": -1.15, "HSE06-D3(BJ)": -0.99, "rev-vdW-DF2": -0.85, "RPBE": 0.09, "ωB97M-V": -1.11}, {"member": "bare amorphous Al₂O₃", "note": "[Al with 2 CF₃COO, 2 H] + CF₃COOH → [Al with 3 CF₃COO, 3 H]. With 2 CF₃COO, 1 proton lies under the surface, and no way there was calculated. So that state's energy isn't that of binding on top. With 2 CF₃COO, 1 of the surface's own O has changed site. That state's energy includes this, on which the methods can differ much. With 3 CF₃COO, 1 proton lies under the surface, and no way there was calculated. So that state's energy isn't that of binding on top. With 3 CF₃COO, 1 of the surface's own O has changed site. That state's energy includes this, on which the methods can differ much. Its own record lists a doubt.", "r²SCAN+rVV10": -1.92, "HSE06-D3(BJ)": -1.73, "rev-vdW-DF2": -1.51, "RPBE": -0.38, "ωB97M-V": -1.87}, {"member": "bare amorphous HfO₂", "note": "[Hf with 3 CF₃COO, 3 H] + CF₃COOH → [Hf with 4 CF₃COO, 4 H]. With 3 CF₃COO, a ligand is mainly bonded to a neighbouring Hf atom. With 4 CF₃COO, 1 of the surface's own O has changed site. That state's energy includes this, on which the methods can differ much. With 4 CF₃COO, the Hf atom has moved 2.2 Å from its site, and is already partly removed. By a learned potential, the surface with 4 CF₃COO on its Hf atom and 4 H on its O atoms is metastable by about 0.9 eV. Its own record lists a doubt.", "r²SCAN+rVV10": -1.18, "HSE06-D3(BJ)": -0.99, "rev-vdW-DF2": -0.97, "ωB97M-V": -0.98}, {"member": "bare anatase TiO₂(101)", "note": "[Ti with 3 CF₃COO, 3 H] + CF₃COOH → [Ti with 4 CF₃COO, 4 H]. With 3 CF₃COO, 1 of the surface's own O has changed site. That state's energy includes this, on which the methods can differ much. With 3 CF₃COO, a ligand is mainly bonded to a neighbouring Ti atom. With 4 CF₃COO, the Ti atom has moved 3.0 Å from its site, and is already partly removed. By a learned potential, the surface with 4 CF₃COO on its Ti atom and 4 H on its O atoms is metastable by about 0.4 eV. Its own record lists a doubt.", "r²SCAN+rVV10": -1.28, "HSE06-D3(BJ)": -1.28, "rev-vdW-DF2": -1.2, "RPBE": -0.82, "ωB97M-V": -1.4}, {"member": "bare bixbyite In₂O₃(111)", "note": "[In with 2 CF₃COO, 2 H] + CF₃COOH → [In with 3 CF₃COO, 3 H]. With 2 CF₃COO, 1 of the surface's own O has changed site. That state's energy includes this, on which the methods can differ much. By a learned potential, the surface with 2 CF₃COO on its In atom and 2 H on its O atoms is metastable by about 1.1 eV. Its own record lists a doubt.", "r²SCAN+rVV10": -1.47, "HSE06-D3(BJ)": -1.35, "rev-vdW-DF2": -1.16, "RPBE": -0.41, "ωB97M-V": -1.39}, {"member": "bare bixbyite Sc₂O₃(111)", "note": "[Sc with 2 CF₃COO, 2 H] + CF₃COOH → [Sc with 3 CF₃COO, 3 H]. With 2 CF₃COO, 1 of the surface's own O has changed site. That state's energy includes this, on which the methods can differ much. With 3 CF₃COO, 2 of the surface's own O have changed site. That state's energy includes this, on which the methods can differ much. By a learned potential, the surface with 2 CF₃COO on its Sc atom and 2 H on its O atoms is metastable by about 0.8 eV.", "r²SCAN+rVV10": -1.96, "HSE06-D3(BJ)": -1.66, "rev-vdW-DF2": -1.56, "RPBE": -0.19, "ωB97M-V": -1.94}, {"member": "bare bixbyite Y₂O₃(111)", "note": "[Y with 2 CF₃COO, 2 H] + CF₃COOH → [Y with 3 CF₃COO, 3 H]. With 2 CF₃COO, 1 of the surface's own O has changed site. That state's energy includes this, on which the methods can differ much. With 3 CF₃COO, 2 of the surface's own O have changed site. That state's energy includes this, on which the methods can differ much. By a learned potential, the surface with 3 CF₃COO on its Y atom and 3 H on its O atoms is metastable by about 0.9 eV.", "r²SCAN+rVV10": -2.45, "HSE06-D3(BJ)": -2.22, "rev-vdW-DF2": -2.09, "RPBE": -1.13, "ωB97M-V": -2.41}, {"member": "bare monoclinic HfO₂(-111)", "note": "[Hf with 3 CF₃COO, 3 H] + CF₃COOH → [Hf with 4 CF₃COO, 4 H]. With 3 CF₃COO, 1 of the surface's own O has changed site. That state's energy includes this, on which the methods can differ much. With 3 CF₃COO, a ligand is mainly bonded to a neighbouring Hf atom. With 4 CF₃COO, 1 of the surface's own O has changed site. That state's energy includes this, on which the methods can differ much. With 4 CF₃COO, a ligand is mainly bonded to a neighbouring Hf atom. By a learned potential, the surface with 4 CF₃COO on its Hf atom and 4 H on its O atoms is metastable by about 1.7 eV.", "r²SCAN+rVV10": -1.17, "HSE06-D3(BJ)": -0.98, "rev-vdW-DF2": -0.79, "RPBE": 0.46, "ωB97M-V": -1.16}, {"member": "bare monoclinic ZrO₂(-111)", "note": "[Zr with 3 CF₃COO, 3 H] + CF₃COOH → [Zr with 4 CF₃COO, 4 H]. With 3 CF₃COO, 1 of the surface's own O has changed site. That state's energy includes this, on which the methods can differ much. With 3 CF₃COO, a ligand is mainly bonded to a neighbouring Zr atom. With 4 CF₃COO, 1 of the surface's own O has changed site. That state's energy includes this, on which the methods can differ much. With 4 CF₃COO, a ligand is mainly bonded to a neighbouring Zr atom. By a learned potential, the surface with 4 CF₃COO on its Zr atom and 4 H on its O atoms is metastable by about 1.1 eV.", "r²SCAN+rVV10": -1.26, "HSE06-D3(BJ)": -1.09, "rev-vdW-DF2": -0.91, "RPBE": 0.41, "ωB97M-V": -1.32}, {"member": "bare rutile SnO₂(110)", "note": "[Sn with 3 CF₃COO, 3 H] + CF₃COOH → [Sn with 4 CF₃COO, 4 H]. With 3 CF₃COO, 1 proton lies under the surface, and no way there was calculated. So that state's energy isn't that of binding on top. With 3 CF₃COO, 1 of the surface's own O has changed site. That state's energy includes this, on which the methods can differ much. With 4 CF₃COO, the Sn atom has moved 5.0 Å from its site, and is already partly removed. By a learned potential, the surface with 4 CF₃COO on its Sn atom and 4 H on its O atoms is metastable by about 3.5 eV. Its own record lists a doubt.", "r²SCAN+rVV10": -0.53, "HSE06-D3(BJ)": -0.33, "RPBE": 0.49, "ωB97M-V": -0.49}, {"member": "bare rutile TiO₂(110)", "note": "[Ti with 3 CF₃COO, 3 H] + CF₃COOH → [Ti with 4 CF₃COO, 4 H]. With 3 CF₃COO, the Ti atom has moved 2.2 Å from its site, and is already partly removed. With 4 CF₃COO, the Ti atom has moved 4.5 Å from its site, and is already partly removed. By a learned potential, the surface with 3 CF₃COO on its Ti atom and 3 H on its O atoms is metastable by about 1.3 eV. Its own record lists a doubt.", "r²SCAN+rVV10": -1.2, "HSE06-D3(BJ)": -0.9, "rev-vdW-DF2": -0.89, "RPBE": 0.52, "ωB97M-V": -1.13}, {"member": "bare wurtzite ZnO(10-10)", "note": "[Zn with 1 CF₃COO, 1 H] + CF₃COOH → [Zn with 2 CF₃COO, 2 H]. By a learned potential, the surface with 2 CF₃COO on its Zn atom and 2 H on its O atoms is metastable by about 0.7 eV.", "r²SCAN+rVV10": -2.06, "HSE06-D3(BJ)": -1.89, "rev-vdW-DF2": -1.7, "RPBE": -0.75, "ωB97M-V": -2.09}, {"member": "bare α-Al₂O₃(0001)", "note": "[Al with 2 CF₃COO, 2 H] + CF₃COOH → [Al with 3 CF₃COO, 3 H]. With 2 CF₃COO, the Al atom has moved 2.8 Å from its site. With 3 CF₃COO, the Al atom has moved 5.6 Å from its site. By a learned potential, the surface with 2 CF₃COO on its Al atom and 2 H on its O atoms is metastable by about 0.6 eV.", "r²SCAN+rVV10": -3.13, "HSE06-D3(BJ)": -3.0, "rev-vdW-DF2": -2.79, "RPBE": -1.88, "ωB97M-V": -3.12}, {"member": "bare β-Ga₂O₃(010)", "note": "[Ga with 2 CF₃COO, 2 H] + CF₃COOH → [Ga with 3 CF₃COO, 3 H]. With 2 CF₃COO, 1 of the surface's own O has changed site. That state's energy includes this, on which the methods can differ much. With 3 CF₃COO, 1 of the surface's own O has changed site. That state's energy includes this, on which the methods can differ much. With 3 CF₃COO, the Ga atom has moved 3.7 Å from its site, and is already partly removed. By a learned potential, the surface with 3 CF₃COO on its Ga atom and 3 H on its O atoms is metastable by about 0.6 eV. The whole face can rebuild to a lower form. Its own record lists a doubt.", "r²SCAN+rVV10": -2.1, "HSE06-D3(BJ)": -1.91, "rev-vdW-DF2": -1.78, "RPBE": -1.12, "ωB97M-V": -2.0}]}, {"quantity": "the energy for the atom to leave with its ligands, in eV", "methods_and_checks": ["A model of a step in thermal atomic layer etching. Materials and reagents are varied systematically, so this pair needn't be a known or workable etch. Each value is the energy of its equation's right side less the left, so a large positive one is a very unfavourable step. What isn't in square brackets is a gas. Each gas is the one written molecule, though some would condense or form dimers, as those of Al and Ga do strongly. Plane-wave PAW DFT, with no zero-point terms. Learned potentials proposed the structures, r²SCAN+rVV10 converged them, and any other method is a single point on those. RPBE has no dispersion term, so can put a state that dispersion binds, as it does a large adsorbed molecule, far too high. This sort missed our check against whether acetylacetone etches oxide powders continuously, a little or not at all, which tests only an order. Over 9 cases, the energy of an atom's whole removal from one flat face in r²SCAN+rVV10 put 7 of 20 like pairs (35%) in the measured order, where the mark was 75% and chance gives 50%. So these energies alone don't tell which oxides an acid etches. No other acid was tested. Split afterwards, 4 of 6 pairs of one valence were right, but only 3 of the other 14. The likely reason is that these energies lack the entropy of the gas that is used up, and so favour a metal that takes more ligands. With two or more ligands on the atom, one search alone can miss a far lower form. "], "members": [{"member": "amorphous SiO₂ with 1.4 free OH per nm²", "note": "No reliable value was found."}, {"member": "bare CoO(100)", "note": "[Co with 2 CF₃COO, 2 H] → [vacancy, 2 H] + Co(CF₃COO)₂. With 2 CF₃COO, a form with a ligand on a neighbouring atom may lie lower. HSE06-D3(BJ), RPBE and rev-vdW-DF2 are less sure here. Its own record lists a doubt.", "r²SCAN+rVV10": 3.88, "HSE06-D3(BJ)": 3.46, "rev-vdW-DF2": 3.44, "RPBE": 1.28}, {"member": "bare Cu₂O(111)", "note": "[Cu with 1 CF₃COO, 1 H] → [vacancy, 1 H] + Cu(CF₃COO). Around the vacancy, 1 of the surface's own O has changed site. That state's energy includes this, on which the methods can differ much. In the surface without its Cu atom and with 1 H in its place, the gap has all but closed in r²SCAN+rVV10, and the methods can differ much over that. In r²SCAN+rVV10 the vacancy can heal by 0.2 eV. RPBE and rev-vdW-DF2 are less sure here. Its own record lists a doubt.", "r²SCAN+rVV10": 3.96, "HSE06-D3(BJ)": 4.77, "rev-vdW-DF2": 3.47, "RPBE": 2.32}, {"member": "bare MgO(100)", "note": "[Mg with 2 CF₃COO, 2 H] → [vacancy, 2 H] + Mg(CF₃COO)₂. By a learned potential, the surface with 2 CF₃COO on its Mg atom and 2 H on its O atoms is metastable by about 0.9 eV.", "r²SCAN+rVV10": 3.74, "HSE06-D3(BJ)": 3.82, "rev-vdW-DF2": 3.04, "RPBE": 1.07, "ωB97M-V": 3.72}, {"member": "bare amorphous Al₂O₃", "note": "[Al with 3 CF₃COO, 3 H] → [vacancy, 3 H] + Al(CF₃COO)₃. With 3 CF₃COO, 1 proton lies under the surface, and no way there was calculated. So that state's energy isn't that of binding on top. With 3 CF₃COO, 1 of the surface's own O has changed site. That state's energy includes this, on which the methods can differ much. Around the vacancy, 1 of the surface's own O has changed site. That state's energy includes this, on which the methods can differ much. Its own record lists a doubt.", "r²SCAN+rVV10": 5.12, "HSE06-D3(BJ)": 4.91, "rev-vdW-DF2": 4.52, "RPBE": 2.35, "ωB97M-V": 5.21}, {"member": "bare amorphous HfO₂", "note": "[Hf with 4 CF₃COO, 4 H] → [vacancy, 4 H] + Hf(CF₃COO)₄. With 4 CF₃COO, 1 of the surface's own O has changed site. That state's energy includes this, on which the methods can differ much. With 4 CF₃COO, the Hf atom has moved 2.2 Å from its site, and is already partly removed. By a learned potential, the surface with 4 CF₃COO on its Hf atom and 4 H on its O atoms is metastable by about 0.9 eV. Its own record lists a doubt.", "r²SCAN+rVV10": 4.62, "HSE06-D3(BJ)": 4.41, "rev-vdW-DF2": 3.75, "ωB97M-V": 4.74}, {"member": "bare anatase TiO₂(101)", "note": "[Ti with 4 CF₃COO, 4 H] → [vacancy, 4 H] + Ti(CF₃COO)₄. With 4 CF₃COO, the Ti atom has moved 3.0 Å from its site, and is already partly removed. Around the vacancy, 1 proton lies under the surface, and no way there was calculated. So that state's energy isn't that of binding on top. By a learned potential, the surface with 4 CF₃COO on its Ti atom and 4 H on its O atoms is metastable by about 0.4 eV. Its own record lists a doubt.", "r²SCAN+rVV10": 4.36, "HSE06-D3(BJ)": 4.65, "rev-vdW-DF2": 3.65, "RPBE": 1.1, "ωB97M-V": 4.63}, {"member": "bare bixbyite In₂O₃(111)", "note": "[In with 3 CF₃COO, 3 H] → [vacancy, 3 H] + In(CF₃COO)₃. By a learned potential, the surface with 3 CF₃COO on its In atom and 3 H on its O atoms is metastable by about 1.1 eV. Its own record lists a doubt.", "r²SCAN+rVV10": 4.81, "HSE06-D3(BJ)": 4.58, "rev-vdW-DF2": 3.75, "RPBE": 1.2, "ωB97M-V": 4.99}, {"member": "bare bixbyite Sc₂O₃(111)", "note": "[Sc with 3 CF₃COO, 3 H] → [vacancy, 3 H] + Sc(CF₃COO)₃. With 3 CF₃COO, 2 of the surface's own O have changed site. That state's energy includes this, on which the methods can differ much. By a learned potential, the surface with 3 CF₃COO on its Sc atom and 3 H on its O atoms is metastable by about 0.6 eV.", "r²SCAN+rVV10": 6.03, "HSE06-D3(BJ)": 5.96, "rev-vdW-DF2": 5.16, "RPBE": 2.17, "ωB97M-V": 6.26}, {"member": "bare bixbyite Y₂O₃(111)", "note": "[Y with 3 CF₃COO, 3 H] → [vacancy, 3 H] + Y(CF₃COO)₃. With 3 CF₃COO, 2 of the surface's own O have changed site. That state's energy includes this, on which the methods can differ much. By a learned potential, the surface with 3 CF₃COO on its Y atom and 3 H on its O atoms is metastable by about 0.9 eV.", "r²SCAN+rVV10": 7.36, "HSE06-D3(BJ)": 7.07, "rev-vdW-DF2": 6.47, "RPBE": 3.57, "ωB97M-V": 7.62}, {"member": "bare monoclinic HfO₂(-111)", "note": "[Hf with 4 CF₃COO, 4 H] → [vacancy, 4 H] + Hf(CF₃COO)₄. With 4 CF₃COO, 1 of the surface's own O has changed site. That state's energy includes this, on which the methods can differ much. With 4 CF₃COO, a ligand is mainly bonded to a neighbouring Hf atom. By a learned potential, the surface with 4 CF₃COO on its Hf atom and 4 H on its O atoms is metastable by about 1.7 eV.", "r²SCAN+rVV10": 6.79, "HSE06-D3(BJ)": 6.6, "rev-vdW-DF2": 5.54, "RPBE": 1.26, "ωB97M-V": 7.2}, {"member": "bare monoclinic ZrO₂(-111)", "note": "[Zr with 4 CF₃COO, 4 H] → [vacancy, 4 H] + Zr(CF₃COO)₄. With 4 CF₃COO, 1 of the surface's own O has changed site. That state's energy includes this, on which the methods can differ much. With 4 CF₃COO, a ligand is mainly bonded to a neighbouring Zr atom. By a learned potential, the surface with 4 CF₃COO on its Zr atom and 4 H on its O atoms is metastable by about 1.1 eV.", "r²SCAN+rVV10": 6.69, "HSE06-D3(BJ)": 6.68, "rev-vdW-DF2": 5.58, "RPBE": 1.24, "ωB97M-V": 7.22}, {"member": "bare rutile SnO₂(110)", "note": "[Sn with 4 CF₃COO, 4 H] → [vacancy, 4 H] + Sn(CF₃COO)₄. With 4 CF₃COO, the Sn atom has moved 5.0 Å from its site, and is already partly removed. By a learned potential, the surface with 4 CF₃COO on its Sn atom and 4 H on its O atoms is metastable by about 3.5 eV. Its own record lists a doubt.", "r²SCAN+rVV10": 4.29, "HSE06-D3(BJ)": 4.16, "rev-vdW-DF2": 3.23, "RPBE": 0.43, "ωB97M-V": 4.56}, {"member": "bare rutile TiO₂(110)", "note": "[Ti with 4 CF₃COO, 4 H] → [vacancy, 4 H] + Ti(CF₃COO)₄. With 4 CF₃COO, the Ti atom has moved 4.5 Å from its site, and is already partly removed. By a learned potential, the surface with 4 CF₃COO on its Ti atom and 4 H on its O atoms is metastable by about 0.3 eV. Its own record lists a doubt.", "r²SCAN+rVV10": 4.21, "HSE06-D3(BJ)": 4.31, "rev-vdW-DF2": 3.52, "ωB97M-V": 4.33}, {"member": "bare wurtzite ZnO(10-10)", "note": "[Zn with 2 CF₃COO, 2 H] → [vacancy, 2 H] + Zn(CF₃COO)₂. By a learned potential, the surface with 2 CF₃COO on its Zn atom and 2 H on its O atoms is metastable by about 0.7 eV.", "r²SCAN+rVV10": 4.3, "HSE06-D3(BJ)": 4.18, "rev-vdW-DF2": 3.57, "RPBE": 1.84, "ωB97M-V": 4.31}, {"member": "bare α-Al₂O₃(0001)", "note": "[Al with 3 CF₃COO, 3 H] → [vacancy, 3 H] + Al(CF₃COO)₃. With 3 CF₃COO, the Al atom has moved 5.6 Å from its site.", "r²SCAN+rVV10": 6.84, "HSE06-D3(BJ)": 6.87, "rev-vdW-DF2": 6.28, "RPBE": 4.49, "ωB97M-V": 6.89}, {"member": "bare β-Ga₂O₃(010)", "note": "[Ga with 3 CF₃COO, 3 H] → [vacancy, 3 H] + Ga(CF₃COO)₃. With 3 CF₃COO, 1 of the surface's own O has changed site. That state's energy includes this, on which the methods can differ much. With 3 CF₃COO, the Ga atom has moved 3.7 Å from its site, and is already partly removed. Around the vacancy, 1 of the surface's own O has changed site. That state's energy includes this, on which the methods can differ much. By a learned potential, the surface with 3 CF₃COO on its Ga atom and 3 H on its O atoms is metastable by about 0.6 eV. The whole face can rebuild to a lower form. Its own record lists a doubt.", "r²SCAN+rVV10": 5.42, "HSE06-D3(BJ)": 5.22, "rev-vdW-DF2": 4.45, "RPBE": 2.07, "ωB97M-V": 5.46}]}, {"quantity": "the energy of the whole removal from this site, in eV", "methods_and_checks": ["A model of a step in thermal atomic layer etching. Materials and reagents are varied systematically, so this pair needn't be a known or workable etch. Each value is the energy of its equation's right side less the left, so a large positive one is a very unfavourable step. What isn't in square brackets is a gas. Each gas is the one written molecule, though some would condense or form dimers, as those of Al and Ga do strongly. Plane-wave PAW DFT, with no zero-point terms. Learned potentials proposed the structures, r²SCAN+rVV10 converged them, and any other method is a single point on those. RPBE has no dispersion term, so can put a state that dispersion binds, as it does a large adsorbed molecule, far too high. This sort missed our check against whether acetylacetone etches oxide powders continuously, a little or not at all, which tests only an order. Over 9 cases, the energy of an atom's whole removal from one flat face in r²SCAN+rVV10 put 7 of 20 like pairs (35%) in the measured order, where the mark was 75% and chance gives 50%. So these energies alone don't tell which oxides an acid etches. No other acid was tested. Split afterwards, 4 of 6 pairs of one valence were right, but only 3 of the other 14. The likely reason is that these energies lack the entropy of the gas that is used up, and so favour a metal that takes more ligands. With two or more ligands on the atom, one search alone can miss a far lower form. "], "members": [{"member": "amorphous SiO₂ with 1.4 free OH per nm²", "note": "[surface] + 4 CF₃COOH → [vacancy, 4 H] + Si(CF₃COO)₄. Around the vacancy, 1 proton lies under the surface, and no way there was calculated. So that state's energy isn't that of binding on top. Around the vacancy, 1 of the surface's own O has changed site. That state's energy includes this, on which the methods can differ much. By a learned potential, the surface without its Si atom and with 4 H in its place is metastable by about 1.1 eV. The reacting Si is in a strained three-membered ring, so it's probably more reactive than most of a silica surface. The whole face can rebuild to a lower form. Its own record lists a doubt.", "r²SCAN+rVV10": -1.89, "HSE06-D3(BJ)": -1.68, "rev-vdW-DF2": -1.52, "RPBE": -0.61, "ωB97M-V": -1.82}, {"member": "bare CoO(100)", "note": "[surface] + 2 CF₃COOH → [vacancy, 2 H] + Co(CF₃COO)₂. HSE06-D3(BJ), RPBE and rev-vdW-DF2 are less sure here. Its own record lists a doubt.", "r²SCAN+rVV10": 0.47, "HSE06-D3(BJ)": 0.7, "rev-vdW-DF2": 0.02, "RPBE": 0.04}, {"member": "bare Cu₂O(111)", "note": "[surface] + CF₃COOH → [vacancy, 1 H] + Cu(CF₃COO). Around the vacancy, 1 of the surface's own O has changed site. That state's energy includes this, on which the methods can differ much. In the surface without its Cu atom and with 1 H in its place, the gap has all but closed in r²SCAN+rVV10, and the methods can differ much over that. In r²SCAN+rVV10 the vacancy can heal by 0.2 eV. RPBE and rev-vdW-DF2 are less sure here. Its own record lists a doubt.", "r²SCAN+rVV10": 2.28, "HSE06-D3(BJ)": 2.92, "rev-vdW-DF2": 2.0, "RPBE": 1.45}, {"member": "bare MgO(100)", "note": "[surface] + 2 CF₃COOH → [vacancy, 2 H] + Mg(CF₃COO)₂.", "r²SCAN+rVV10": 0.54, "HSE06-D3(BJ)": 0.85, "rev-vdW-DF2": 0.53, "RPBE": 0.46, "ωB97M-V": 0.61}, {"member": "bare amorphous Al₂O₃", "note": "[surface] + 3 CF₃COOH → [vacancy, 3 H] + Al(CF₃COO)₃. Around the vacancy, 1 of the surface's own O has changed site. That state's energy includes this, on which the methods can differ much. Its own record lists a doubt.", "r²SCAN+rVV10": -2.82, "HSE06-D3(BJ)": -2.5, "rev-vdW-DF2": -2.48, "RPBE": -1.94, "ωB97M-V": -2.63}, {"member": "bare amorphous HfO₂", "note": "[surface] + 4 CF₃COOH → [vacancy, 4 H] + Hf(CF₃COO)₄. Its own record lists a doubt.", "r²SCAN+rVV10": -3.33, "HSE06-D3(BJ)": -2.85, "rev-vdW-DF2": -2.82, "RPBE": -2.1, "ωB97M-V": -3.18}, {"member": "bare anatase TiO₂(101)", "note": "[surface] + 4 CF₃COOH → [vacancy, 4 H] + Ti(CF₃COO)₄. Around the vacancy, 1 proton lies under the surface, and no way there was calculated. So that state's energy isn't that of binding on top. Its own record lists a doubt.", "r²SCAN+rVV10": -0.8, "HSE06-D3(BJ)": 0.01, "rev-vdW-DF2": -0.5, "RPBE": 0.42, "ωB97M-V": -0.5}, {"member": "bare bixbyite In₂O₃(111)", "note": "[surface] + 3 CF₃COOH → [vacancy, 3 H] + In(CF₃COO)₃. Its own record lists a doubt.", "r²SCAN+rVV10": -0.83, "HSE06-D3(BJ)": -0.6, "rev-vdW-DF2": -0.65, "RPBE": -0.59, "ωB97M-V": -0.69}, {"member": "bare bixbyite Sc₂O₃(111)", "note": "[surface] + 3 CF₃COOH → [vacancy, 3 H] + Sc(CF₃COO)₃.", "r²SCAN+rVV10": -0.61, "HSE06-D3(BJ)": -0.32, "rev-vdW-DF2": -0.46, "RPBE": -0.52, "ωB97M-V": -0.5}, {"member": "bare bixbyite Y₂O₃(111)", "note": "[surface] + 3 CF₃COOH → [vacancy, 3 H] + Y(CF₃COO)₃.", "r²SCAN+rVV10": -0.98, "HSE06-D3(BJ)": -0.8, "rev-vdW-DF2": -0.85, "RPBE": -1.08, "ωB97M-V": -0.89}, {"member": "bare monoclinic HfO₂(-111)", "note": "[surface] + 4 CF₃COOH → [vacancy, 4 H] + Hf(CF₃COO)₄.", "r²SCAN+rVV10": -1.86, "HSE06-D3(BJ)": -1.35, "rev-vdW-DF2": -1.52, "RPBE": -1.0, "ωB97M-V": -1.69}, {"member": "bare monoclinic ZrO₂(-111)", "note": "[surface] + 4 CF₃COOH → [vacancy, 4 H] + Zr(CF₃COO)₄.", "r²SCAN+rVV10": -1.72, "HSE06-D3(BJ)": -1.16, "rev-vdW-DF2": -1.4, "RPBE": -0.92, "ωB97M-V": -1.56}, {"member": "bare rutile SnO₂(110)", "note": "[surface] + 4 CF₃COOH → [vacancy, 4 H] + Sn(CF₃COO)₄. Its own record lists a doubt.", "r²SCAN+rVV10": -1.97, "HSE06-D3(BJ)": -1.33, "rev-vdW-DF2": -1.61, "RPBE": -0.99, "ωB97M-V": -1.73}, {"member": "bare rutile TiO₂(110)", "note": "[surface] + 4 CF₃COOH → [vacancy, 4 H] + Ti(CF₃COO)₄. Its own record lists a doubt.", "r²SCAN+rVV10": -1.12, "HSE06-D3(BJ)": -0.37, "rev-vdW-DF2": -0.73, "RPBE": 0.22, "ωB97M-V": -0.88}, {"member": "bare wurtzite ZnO(10-10)", "note": "[surface] + 2 CF₃COOH → [vacancy, 2 H] + Zn(CF₃COO)₂.", "r²SCAN+rVV10": -0.28, "HSE06-D3(BJ)": -0.19, "rev-vdW-DF2": -0.32, "RPBE": -0.54, "ωB97M-V": -0.35}, {"member": "bare α-Al₂O₃(0001)", "note": "[surface] + 3 CF₃COOH → [vacancy, 3 H] + Al(CF₃COO)₃.", "r²SCAN+rVV10": -2.09, "HSE06-D3(BJ)": -1.69, "rev-vdW-DF2": -1.79, "RPBE": -1.38, "ωB97M-V": -1.91}, {"member": "bare β-Ga₂O₃(010)", "note": "[surface] + 3 CF₃COOH → [vacancy, 3 H] + Ga(CF₃COO)₃. Around the vacancy, 1 of the surface's own O has changed site. That state's energy includes this, on which the methods can differ much. The whole face can rebuild to a lower form. Its own record lists a doubt.", "r²SCAN+rVV10": -3.33, "HSE06-D3(BJ)": -3.07, "rev-vdW-DF2": -2.98, "RPBE": -2.81, "ωB97M-V": -3.17}], "agreement": {"margin": 0.03, "all methods but RPBE": {"on_each_member's_sign": {"agree": 15, "disagree": 0, "too_close_to_tell": 2}, "on_each_pair's_order": {"agree": 126, "disagree": 5, "too_close_to_tell": 5}}, "all methods": {"on_each_member's_sign": {"agree": 14, "disagree": 2, "too_close_to_tell": 1}, "on_each_pair's_order": {"agree": 115, "disagree": 15, "too_close_to_tell": 6}}, "HSE06-D3(BJ) against r²SCAN+rVV10": {"on_each_member's_sign": {"agree": 16, "disagree": 0, "too_close_to_tell": 1}, "on_each_pair's_order": {"agree": 126, "disagree": 5, "too_close_to_tell": 5}, "mean_difference": 0.406, "mean_absolute_difference_as_percent_of_the_mean_size": 25.7, "mean_absolute_difference_in_changes_between_members_as_percent_of_their_mean_size": 15.1}, "rev-vdW-DF2 against r²SCAN+rVV10": {"on_each_member's_sign": {"agree": 16, "disagree": 0, "too_close_to_tell": 1}, "on_each_pair's_order": {"agree": 132, "disagree": 1, "too_close_to_tell": 3}, "mean_difference": 0.192, "mean_absolute_difference_as_percent_of_the_mean_size": 17.9, "mean_absolute_difference_in_changes_between_members_as_percent_of_their_mean_size": 16.5}, "ωB97M-V against r²SCAN+rVV10": {"on_each_member's_sign": {"agree": 15, "disagree": 0}, "on_each_pair's_order": {"agree": 99, "disagree": 1, "too_close_to_tell": 5}, "mean_difference": 0.147, "mean_absolute_difference_as_percent_of_the_mean_size": 9.7, "mean_absolute_difference_in_changes_between_members_as_percent_of_their_mean_size": 7.6}, "RPBE against r²SCAN+rVV10": {"on_each_member's_sign": {"agree": 15, "disagree": 2}, "on_each_pair's_order": {"agree": 117, "disagree": 13, "too_close_to_tell": 6}, "mean_difference": 0.497, "mean_absolute_difference_as_percent_of_the_mean_size": 44.0, "mean_absolute_difference_in_changes_between_members_as_percent_of_their_mean_size": 47.2}}}, {"quantity": "the energy of the whole removal from the bulk crystal, in eV", "methods_and_checks": ["A model of a step in thermal atomic layer etching. Materials and reagents are varied systematically, so this pair needn't be a known or workable etch. Each value is the energy of its equation's right side less the left, so a large positive one is a very unfavourable step. What isn't in square brackets is a gas. Each gas is the one written molecule, though some would condense or form dimers, as those of Al and Ga do strongly. Plane-wave PAW DFT, with no zero-point terms. Learned potentials proposed the structures, r²SCAN+rVV10 converged them, and any other method is a single point on those. RPBE has no dispersion term, so can put a state that dispersion binds, as it does a large adsorbed molecule, far too high. This sort missed our check against whether acetylacetone etches oxide powders continuously, a little or not at all, which tests only an order. Over 9 cases, the energy of an atom's whole removal from one flat face in r²SCAN+rVV10 put 7 of 20 like pairs (35%) in the measured order, where the mark was 75% and chance gives 50%. So these energies alone don't tell which oxides an acid etches. No other acid was tested. Split afterwards, 4 of 6 pairs of one valence were right, but only 3 of the other 14. The likely reason is that these energies lack the entropy of the gas that is used up, and so favour a metal that takes more ligands. With two or more ligands on the atom, one search alone can miss a far lower form. "], "members": [{"member": "bare CoO(100)", "note": "[Co's share of the crystal] + 2 CF₃COOH → Co(CF₃COO)₂ + H₂O. It doesn't depend on the face. Its own record lists a doubt.", "r²SCAN+rVV10": 1.14, "HSE06-D3(BJ)": 1.0, "rev-vdW-DF2": 1.02, "RPBE": 0.23}, {"member": "bare Cu₂O(111)", "note": "[Cu's share of the crystal] + CF₃COOH → Cu(CF₃COO) + 0.5 H₂O. It doesn't depend on the face. Its own record lists a doubt.", "r²SCAN+rVV10": 2.56, "HSE06-D3(BJ)": 2.22, "rev-vdW-DF2": 2.2, "RPBE": 1.61}, {"member": "bare MgO(100)", "note": "[Mg's share of the crystal] + 2 CF₃COOH → Mg(CF₃COO)₂ + H₂O. It doesn't depend on the face.", "r²SCAN+rVV10": 0.99, "HSE06-D3(BJ)": 1.22, "rev-vdW-DF2": 0.79, "RPBE": 0.25, "ωB97M-V": 1.0}, {"member": "bare anatase TiO₂(101)", "note": "[Ti's share of the crystal] + 4 CF₃COOH → Ti(CF₃COO)₄ + 2 H₂O. It doesn't depend on the face. Its own record lists a doubt.", "r²SCAN+rVV10": 0.76, "HSE06-D3(BJ)": 1.36, "rev-vdW-DF2": 0.8, "RPBE": 0.79, "ωB97M-V": 1.0}, {"member": "bare bixbyite In₂O₃(111)", "note": "[In's share of the crystal] + 3 CF₃COOH → In(CF₃COO)₃ + 1.5 H₂O. It doesn't depend on the face. Its own record lists a doubt.", "r²SCAN+rVV10": 0.41, "HSE06-D3(BJ)": 0.54, "rev-vdW-DF2": 0.27, "RPBE": -0.27, "ωB97M-V": 0.49}, {"member": "bare bixbyite Sc₂O₃(111)", "note": "[Sc's share of the crystal] + 3 CF₃COOH → Sc(CF₃COO)₃ + 1.5 H₂O. It doesn't depend on the face.", "r²SCAN+rVV10": 0.76, "HSE06-D3(BJ)": 1.01, "rev-vdW-DF2": 0.71, "RPBE": 0.16, "ωB97M-V": 0.83}, {"member": "bare bixbyite Y₂O₃(111)", "note": "[Y's share of the crystal] + 3 CF₃COOH → Y(CF₃COO)₃ + 1.5 H₂O. It doesn't depend on the face.", "r²SCAN+rVV10": 0.43, "HSE06-D3(BJ)": 0.6, "rev-vdW-DF2": 0.39, "RPBE": -0.2, "ωB97M-V": 0.49}, {"member": "bare monoclinic HfO₂(-111)", "note": "[Hf's share of the crystal] + 4 CF₃COOH → Hf(CF₃COO)₄ + 2 H₂O. It doesn't depend on the face.", "r²SCAN+rVV10": 0.64, "HSE06-D3(BJ)": 1.01, "rev-vdW-DF2": 0.65, "RPBE": 0.32, "ωB97M-V": 0.76}, {"member": "bare monoclinic ZrO₂(-111)", "note": "[Zr's share of the crystal] + 4 CF₃COOH → Zr(CF₃COO)₄ + 2 H₂O. It doesn't depend on the face.", "r²SCAN+rVV10": 0.6, "HSE06-D3(BJ)": 1.06, "rev-vdW-DF2": 0.64, "RPBE": 0.3, "ωB97M-V": 0.76}, {"member": "bare rutile SnO₂(110)", "note": "[Sn's share of the crystal] + 4 CF₃COOH → Sn(CF₃COO)₄ + 2 H₂O. It doesn't depend on the face. Its own record lists a doubt.", "r²SCAN+rVV10": 0.53, "HSE06-D3(BJ)": 0.94, "rev-vdW-DF2": 0.42, "RPBE": 0.18, "ωB97M-V": 0.8}, {"member": "bare rutile TiO₂(110)", "note": "[Ti's share of the crystal] + 4 CF₃COOH → Ti(CF₃COO)₄ + 2 H₂O. It doesn't depend on the face. Its own record lists a doubt.", "r²SCAN+rVV10": 0.76, "HSE06-D3(BJ)": 1.34, "rev-vdW-DF2": 0.78, "RPBE": 0.65, "ωB97M-V": 1.02}, {"member": "bare wurtzite ZnO(10-10)", "note": "[Zn's share of the crystal] + 2 CF₃COOH → Zn(CF₃COO)₂ + H₂O. It doesn't depend on the face.", "r²SCAN+rVV10": 0.96, "HSE06-D3(BJ)": 0.96, "rev-vdW-DF2": 0.78, "RPBE": 0.22, "ωB97M-V": 0.91}, {"member": "bare α-Al₂O₃(0001)", "note": "[Al's share of the crystal] + 3 CF₃COOH → Al(CF₃COO)₃ + 1.5 H₂O. It doesn't depend on the face.", "r²SCAN+rVV10": 0.83, "HSE06-D3(BJ)": 1.08, "rev-vdW-DF2": 0.78, "RPBE": 0.32, "ωB97M-V": 0.93}, {"member": "bare β-Ga₂O₃(010)", "note": "[Ga's share of the crystal] + 3 CF₃COOH → Ga(CF₃COO)₃ + 1.5 H₂O. It doesn't depend on the face. Its own record lists a doubt.", "r²SCAN+rVV10": 0.65, "HSE06-D3(BJ)": 0.81, "rev-vdW-DF2": 0.55, "RPBE": 0.11, "ωB97M-V": 0.77}], "agreement": {"margin": 0.03, "all methods but RPBE": {"on_each_member's_sign": {"agree": 14, "disagree": 0}, "on_each_pair's_order": {"agree": 56, "disagree": 21, "too_close_to_tell": 14}}, "all methods": {"on_each_member's_sign": {"agree": 12, "disagree": 2}, "on_each_pair's_order": {"agree": 52, "disagree": 26, "too_close_to_tell": 13}}, "HSE06-D3(BJ) against r²SCAN+rVV10": {"on_each_member's_sign": {"agree": 14, "disagree": 0}, "on_each_pair's_order": {"agree": 61, "disagree": 19, "too_close_to_tell": 11}, "mean_difference": 0.224, "mean_absolute_difference_as_percent_of_the_mean_size": 34.0, "mean_absolute_difference_in_changes_between_members_as_percent_of_their_mean_size": 63.0}, "rev-vdW-DF2 against r²SCAN+rVV10": {"on_each_member's_sign": {"agree": 14, "disagree": 0}, "on_each_pair's_order": {"agree": 74, "disagree": 1, "too_close_to_tell": 16}, "mean_difference": -0.0886, "mean_absolute_difference_as_percent_of_the_mean_size": 12.1, "mean_absolute_difference_in_changes_between_members_as_percent_of_their_mean_size": 25.9}, "ωB97M-V against r²SCAN+rVV10": {"on_each_member's_sign": {"agree": 12, "disagree": 0}, "on_each_pair's_order": {"agree": 47, "disagree": 6, "too_close_to_tell": 13}, "mean_difference": 0.12, "mean_absolute_difference_as_percent_of_the_mean_size": 18.5, "mean_absolute_difference_in_changes_between_members_as_percent_of_their_mean_size": 52.5}, "RPBE against r²SCAN+rVV10": {"on_each_member's_sign": {"agree": 12, "disagree": 2}, "on_each_pair's_order": {"agree": 58, "disagree": 21, "too_close_to_tell": 12}, "mean_difference": -0.525, "mean_absolute_difference_as_percent_of_the_mean_size": 61.6, "mean_absolute_difference_in_changes_between_members_as_percent_of_their_mean_size": 69.8}}}]}